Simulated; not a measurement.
{"formula": "Ag13Ga5", "space_group": "Pm", "property": "electric field gradients and quadrupole couplings", "method": {"name": "r²SCAN", "program": "dft", "known_error": "In our tests on 74 crystals, 83 quadrupole couplings of various elements lay typically 10% from the measured ones, and within 25% four times in five, though small ones can be far off."}, "notes": ["The gradients are for atoms at rest. Vzz is the tensor's principal value of largest size. A coupling is the size of eQVzz/h, for the isotope's tabulated quadrupole moment Q (Stone, IAEA, INDC(NDS)-0833, 2021). A site's number counts its element's sites in the structure's order."], "caution": "Some of these results are doubtful; see the notes after them.", "structure": {"cell": {"a": 7.781, "b": 2.905, "c": 13.411, "beta": 90.04}, "sites": [["Ag", "1a", 0, 0, 0], ["Ag", "1a", 0.0057, 0, 0.7004], ["Ag", "1a", 0.0522, 0, 0.3446], ["Ag", "1a", 0.4976, 0, 0.499], ["Ag", "1a", 0.5013, 0, 0.1941], ["Ag", "1a", 0.5448, 0, 0.849], ["Ag", "1a", 0.8507, 0, 0.5146], ["Ag", "1b", 0.1695, 0.5, 0.1646], ["Ag", "1b", 0.1722, 0.5, 0.5304], ["Ag", "1b", 0.2142, 0.5, 0.8501], ["Ag", "1b", 0.6643, 0.5, 0.6692], ["Ag", "1b", 0.6684, 0.5, 0.029], ["Ag", "1b", 0.7116, 0.5, 0.3441], ["Ga", "1a", 0.3487, 0, 0.0145], ["Ga", "1a", 0.3501, 0, 0.6809], ["Ga", "1a", 0.8502, 0, 0.1821], ["Ga", "1b", 0.3523, 0.5, 0.3479], ["Ga", "1b", 0.8482, 0.5, 0.847]], "relaxed_in": "r²SCAN", "starting_structure": "a calculated one from the Alexandria database"}, "values": {"sites": {"Ag1": {"Vzz_1e21_V_per_m2": null}, "Ag2": {"Vzz_1e21_V_per_m2": 1.3, "asymmetry": 0.19}, "Ag3": {"Vzz_1e21_V_per_m2": 1.44, "asymmetry": 0.49}, "Ag4": {"Vzz_1e21_V_per_m2": 1.63, "asymmetry": 0.33}, "Ag5": {"Vzz_1e21_V_per_m2": null}, "Ag6": {"Vzz_1e21_V_per_m2": null}, "Ag7": {"Vzz_1e21_V_per_m2": 1.87, "asymmetry": 0.58}, "Ag8": {"Vzz_1e21_V_per_m2": -1.29, "asymmetry": 0.33}, "Ag9": {"Vzz_1e21_V_per_m2": 2.2, "asymmetry": 0.46}, "Ag10": {"Vzz_1e21_V_per_m2": -1.26, "asymmetry": 0.88}, "Ag11": {"Vzz_1e21_V_per_m2": 1.65, "asymmetry": 0.32}, "Ag12": {"Vzz_1e21_V_per_m2": -1.11, "asymmetry": 0.78}, "Ag13": {"Vzz_1e21_V_per_m2": 1.55, "asymmetry": 0.71}, "Ga1": {"Vzz_1e21_V_per_m2": 5.32, "asymmetry": 0.23, "Vzz_axis": "along b (towards a neighbouring Ga)", "isotope": "69Ga", "quadrupole_coupling_size_MHz": 22.0, "highest_NQR_line_MHz": 11.1}, "Ga2": {"Vzz_1e21_V_per_m2": 5.18, "asymmetry": 0.17, "Vzz_axis": "along b (towards a neighbouring Ga)", "isotope": "69Ga", "quadrupole_coupling_size_MHz": 21.4, "highest_NQR_line_MHz": 10.8}, "Ga3": {"Vzz_1e21_V_per_m2": 5.13, "asymmetry": 0.2, "Vzz_axis": "along b (towards a neighbouring Ga)", "isotope": "69Ga", "quadrupole_coupling_size_MHz": 21.2, "highest_NQR_line_MHz": 10.7}, "Ga4": {"Vzz_1e21_V_per_m2": 4.47, "asymmetry": 0.23, "Vzz_axis": "along b (towards a neighbouring Ga)", "isotope": "69Ga", "quadrupole_coupling_size_MHz": 18.5, "highest_NQR_line_MHz": 9.33}, "Ga5": {"Vzz_1e21_V_per_m2": 4.58, "asymmetry": 0.26, "Vzz_axis": "along b (towards a neighbouring Ga)", "isotope": "69Ga", "quadrupole_coupling_size_MHz": 18.9, "highest_NQR_line_MHz": 9.57}}}, "ground_state": {"method": "r²SCAN", "program": "dft", "energy_above_hull_meV_per_atom": 2, "magnetic_order": "none"}, "notes_on_the_results": {"notes": ["In 10²¹ V/m², Vzz comes out as +0.42 (asymmetry 0.35) at Ag1, +0.21 (asymmetry 0.72) at Ag5 and +0.53 (asymmetry 0.18) at Ag6. That isn't given as a value, since it changes much with the k-points.", "At Ga1, a coarser mesh of k-points changes the gradient by 7%.", "By Löwdin's projections, Ga1's p orbital along the axis of Vzz holds 0.73 electrons, and the two across it 0.95 each on average; Ga2's p orbital along the axis of Vzz holds 0.72 electrons, and the two across it 0.95 each on average; Ga3's p orbital along the axis of Vzz holds 0.72 electrons, and the two across it 0.94 each on average. These counts move charge from anions to cations, so they compare only between sites with like neighbours, and to about 0.03 electron. In our tests such counts followed large changes of a gradient, but not always those of about 10%.", "At Ag2, Ag3, Ag4, Ag7, Ag8, Ag9, Ag10, Ag11, Ag12 and Ag13, a coarser mesh of k-points may change the gradient by up to a quarter, or by 0.04 × 10²¹ V/m² where it is small.", "Where the asymmetry is near 1, Vzz's sign and axis say little."]}, "run_times": {"this_property": ["r²SCAN single point with electric field gradients, 2 runs (18 atoms): 53 s (300 k-points) and 65 s (616 k-points) on 16 vCPUs.", "r²SCAN single point (18 atoms, 300 k-points): 38 s on 16 vCPUs (AMD EPYC).", "Together these used 42 vCPU-minutes."]}}